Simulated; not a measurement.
{"formula": "Ca2ScOsO6", "space_group": "P2_1/c", "property": "Bader charges", "method": {"name": "r²SCAN, with Bader's analysis of the density", "program": "our DFT code", "known_error": "In our tests on over 100 crystals, our DFT code's and VASP's mean charges of an element differed by 0.01 e in the median, and by about 0.3 e at most, in perchlorates, where our DFT code's match a calculation with all the electrons."}, "notes": ["A Bader charge is not an oxidation state: in a salt it's usually smaller, and in an alloy it also counts how the atoms share the space.", "Our own script averages the atoms' charges, and gives any maximum of the density on a bond between two like atoms of a non-metal or metalloid to those atoms.", "The values leave out spin–orbit coupling.", "The remaining notes are on the crystal's structure and ground state.", "With spin–orbit coupling a gap in r²SCAN is usually too narrow, so it needn't be nearer the real one than the gap without.", "The magnetic orders were compared without spin–orbit coupling, which is strong on Os, and can change which is lowest.", "r²SCAN can choose the wrong magnetic order, or give one to a crystal that really has none."], "caution": "The crystal's structure or ground state is in some doubt; see the notes after the results.", "values": {"mean_charges_e": {"Ca": 1.6, "Sc": 2.08, "Os": 2.34, "O": -1.27}, "mean_basin_volumes_Å3": {"Ca": 11.5, "Sc": 8.1, "Os": 10.6, "O": 12.9}}, "structure": {"cell": {"a": 5.449, "b": 5.615, "c": 9.495, "beta": 124.85}, "sites": [["Ca", "4e", 0.2627, 0.0529, 0.7497], ["Sc", "2a", 0, 0, 0], ["Os", "2d", 0.5, 0, 0.5], ["O", "4e", 0.1652, 0.0299, 0.2581], ["O", "4e", 0.2573, 0.6963, 0.0476], ["O", "4e", 0.3579, 0.2118, 0.0501]], "relaxed_in": "r²SCAN", "starting_structure": "a calculated one from the Materials Project"}, "ground_state": {"method": "r²SCAN", "program": "our DFT code", "energy_above_hull_meV_per_atom": 0, "magnetic_order": "antiferromagnetic"}, "notes_on_the_results": {"notes": ["The remaining notes are on the crystal's structure and ground state.", "Without a U, the gap in r²SCAN of a compound with moments on an open d shell can be several times too narrow."]}, "run_times": {"this_property": ["Our DFT code, r²SCAN single point with Bader charges (20 atoms, 168 k-points, spin-polarised): 46 s on 16 vCPUs (AMD EPYC)."]}}